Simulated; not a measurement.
{"formula": "Nb2CAs", "space_group": "P6_3/mmc", "property": "sound speeds, the Debye temperature, and rough estimates of the thermal conductivity", "method": {"name": "Christoffel's equation for sound, starting from the crystal as relaxed in vdW-DF3-opt2", "program": "VASP 6.6.1", "run_in": "vdW-DF3-opt2", "by_quantity": ["Debye temperature, longitudinal speed of sound, transverse speed of sound: vdW-DF3-opt2, from the elastic constants"], "in_general": "The elastic constants, from strained cells in the ground state's own method, give the speeds and the Debye temperature. Cahill's model gives the conductivity of a glass, and Slack's formula a rough one for the crystal, with no scattering calculated and the anharmonicity guessed from Poisson's ratio. In our test on 51 measured crystals, with r²SCAN's elastic constants, Slack's was typically off by a factor of 2.6, either way. The ground state's own program gives the stresses. Our own scripts fit the elastic constants to them, and apply the published formulas."}, "values": {"longitudinal_sound_speed_of_a_polycrystal_in_km/s": 6.93, "shear_sound_speed_of_a_polycrystal_in_km/s": 3.98, "Debye_mean_of_the_sound_speeds_in_km/s": 4.39, "highest_sound_speed_in_any_direction_in_km/s": 7.36, "lowest_sound_speed_in_any_direction_in_km/s": 3.36, "acoustic_impedance_of_a_polycrystal_in_MRayl": 55.0, "Debye_temperature_from_the_elastic_constants_in_K": 539, "least_lattice_thermal_conductivity_at_300_K_by_Cahill's_model_in_W/(m_K)": 1.16, "lattice_thermal_conductivity_at_300_K_by_Slack's_formula_in_W/(m_K)": null}, "structure": {"cell": {"a": 3.323, "c": 11.933}, "sites": [["Nb", "4f", "1/3", "2/3", 0.5943], ["C", "2a", 0, 0, 0], ["As", "2c", "1/3", "2/3", 0.25]], "relaxed_in": "vdW-DF3-opt2", "starting_structure": "a calculated one from the Materials Project"}, "notes_on_the_results": {"notes": ["Sound, from the elastic constants by VASP's vdW-DF3-opt2: in a polycrystal 6.93 km/s lengthwise and 3.98 in shear, from a bulk modulus of 214 GPa, a shear modulus of 126 GPa and a density of 7.94 g/cm³. Its acoustic impedance is 55.0 MRayl.", "The three waves' speeds in km/s are 6.56, 4.67 and 3.77 along a; 6.64, 4.67 and 4.67 along c. Over all directions they range from 3.36 to 7.36.", "Debye temperature: 539 K, from a mean speed of 4.39 km/s, which is over the single crystal's directions and weights the slowest waves most.", "Cahill's model gives 1.16 W/(m K) at 300 K for the conductivity that its lattice would have as a glass, which is roughly the least that it could have.", "In vdW-DF3-opt2 it is a metal, whose electrons carry and scatter heat, so Slack's estimate is left out."]}, "run_times": {"this_calculation": ["The learned potential PET-OMat, finite-difference Hessian to precondition DFT's relaxation, 4 runs (8 atoms): 10 to 11 s each on 4 vCPUs (AMD EPYC), summing to 41 s.", "VASP, vdW-DF3-opt2 relaxation in a fixed cell for the elastic constants, 4 runs (8 atoms, 2,400 k-points): from 7.3 min to 48 min (both of those: 3 steps) on 16 vCPUs, summing to 88 min.", "Together these used 23 vCPU-hours."]}}